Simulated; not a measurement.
{"formula": "FeP4", "space_group": "C222_1", "property": "lattice thermal conductivity", "of": {"temperature_K": 300}, "method": {"name": "the phonons' Boltzmann equation with three-phonon, four-phonon and isotope scattering, and wave-like tunnelling between branches, on forces from r²SCAN", "program": "The DFT code, phono3py 4.13 and FourPhonon 1.3, with our own scripts for the force constants", "known_error": "In our test of r²SCAN near 300 K on 44 crystals that are bonded in three dimensions, it lay typically 13% above single crystals' measured values and 50% above polycrystals', and one in ten was off by a factor of 2."}, "notes": ["The conductivity is a mean over directions, for the perfect lattice as it is at 0 K, whether or not that survives to this temperature.", "The force constants were fitted to the forces in 142 randomly displaced supercells, with Born charges found by perturbation theory with r²SCAN.", "The strongest bonds set the cubic forces' share, which says little of a loosely held atom.", "The carriers' medians are weighted by the heat that each mode carries, and that of the free path needn't be the product of the other two. These medians follow whichever modes still carry the heat, so more scattering can raise them.", "Branches are counted from the lowest at each wavevector.", "The phonons' mesh has 990 wavevectors, and a listed mode's share of the heat is that of all its equivalent wavevectors together. The modes nearest Γ also stand for the longer waves that the mesh misses, so their shares, and those of the lowest frequencies, depend on the mesh.", "The grains' walls are taken to scatter every phonon. The values by axis within one grain have the bulk crystal's tunnelling.", "An element's sites are numbered in the order in which the structure lists them.", "Wavevectors q are in the reciprocal axes of the conventional cell.", "The remaining notes are on the crystal's structure and ground state.", "A real form can lie above another if it is made at high pressure or temperature. DFT can also misrank two forms, as r²SCAN puts rutile above anatase, and hcp Co above bcc.", "r²SCAN puts the magnetic metals Cr, Fe and Co too low in energy beside many of their compounds, so one that has been made can seem unstable, most of all where that element is among its competing phases.", "The gap in r²SCAN is typically 20 to 30% too narrow, by our tests."], "caution": "The crystal's structure or ground state is in some doubt; see the notes after the results.", "structure": {"cell": {"a": 4.989, "b": 10.205, "c": 5.53}, "sites": [["Fe", "4b", 0, 0.1736, 0.25], ["P", "8c", 0.1802, 0.1823, 0.6339], ["P", "8c", 0.2116, 0.4812, 0.6976]], "relaxed_in": "r²SCAN", "starting_structure": "a measured one from the Crystallography Open Database"}, "values": {"conductivity_W_per_m_K": 35, "conductivity_by_axis_W_per_m_K": {"a": 40, "b": 35, "c": 31}, "isotopically_pure_conductivity_W_per_m_K": 36, "conductivity_in_100_nm_grains_W_per_m_K": 20, "conductivity_by_axis_within_one_100_nm_grain_W_per_m_K": {"a": 22, "b": 19, "c": 18}, "frequency_below_which_heat_is_carried_in_100_nm_grains_cm-1": {"50%": 171, "90%": 276}, "percent_of_heat_by_the_lowest_three_branches_in_100_nm_grains": 61, "lattice_thermal_diffusivity_mm2_per_s": 15, "isochoric_heat_capacity_MJ_per_m3_K": 2.36, "heat_carriers": {"median_free_path_nm": 67, "median_speed_km_per_s": 4.5, "median_lifetime_ps": 15, "percent_of_heat_capacity_that_carries_half_the_heat": 2.8}, "frequency_below_which_heat_is_carried_cm-1": {"50%": 144, "90%": 254}, "percent_of_heat_by_frequency_cm-1": {"0 to 50": 7, "50 to 100": 22, "100 to 150": 24, "150 to 200": 23, "200 to 250": 12, "250 to 300": 7, "over 300": 4}, "percent_of_heat_by_branch": {"1": 26, "2": 24, "3": 23, "4": 5, "5": 4, "6": 3, "7 to 30": 15}, "modes_that_carry_the_most_heat": [{"branch": 3, "at": "q = (1/11, 0, 0)", "equivalent_wavevectors": 2, "frequency_cm-1": 56, "speed_km_per_s": 9.2, "lifetime_ps": 91, "percent_of_heat": 2.1}, {"branch": 2, "at": "q = (1/11, 1/5, 0)", "equivalent_wavevectors": 4, "frequency_cm-1": 48, "speed_km_per_s": 5.2, "lifetime_ps": 130, "percent_of_heat": 1.9}, {"branch": 3, "at": "q = (0, 1/5, 0)", "equivalent_wavevectors": 2, "frequency_cm-1": 56, "speed_km_per_s": 8.5, "lifetime_ps": 70, "percent_of_heat": 1.6}, {"branch": 1, "at": "q = (1/11, 1/5, 1/9)", "equivalent_wavevectors": 8, "frequency_cm-1": 57, "speed_km_per_s": 5.1, "lifetime_ps": 54, "percent_of_heat": 1.3}, {"branch": 3, "at": "q = (1/11, 1/5, 1/9)", "equivalent_wavevectors": 8, "frequency_cm-1": 95, "speed_km_per_s": 8.4, "lifetime_ps": 20, "percent_of_heat": 1.3}, {"branch": 3, "at": "q = (0, 1/5, 1/9)", "equivalent_wavevectors": 4, "frequency_cm-1": 73, "speed_km_per_s": 7.7, "lifetime_ps": 33, "percent_of_heat": 1.1}, {"branch": 3, "at": "q = (1/11, 1/5, 0)", "equivalent_wavevectors": 4, "frequency_cm-1": 85, "speed_km_per_s": 9.1, "lifetime_ps": 22, "percent_of_heat": 1.0}, {"branch": 3, "at": "q = (1/11, 0, 1/9)", "equivalent_wavevectors": 4, "frequency_cm-1": 77, "speed_km_per_s": 8.2, "lifetime_ps": 27, "percent_of_heat": 0.9}], "heat_capacity_weighted_anharmonic_linewidth_percent_of_frequency": 0.21, "cubic_forces_at_classical_thermal_displacements_percent_of_harmonic": 12, "four_phonon_percent_of_heat_carrying_phonons_scattering": 4, "tunnelling_percent_of_conductivity": 0}, "ground_state": {"method": "r²SCAN", "program": "dft", "energy_above_hull_meV_per_atom": 27, "magnetic_order": "none"}, "notes_on_the_results": {"notes": ["The conductivity would be 4% higher without four-phonon scattering, and unchanged in the relaxation-time approximation.", "Our own correction for the longest sound waves, which phono3py's mesh samples poorly, gives 8% of the conductivity.", "By the fitted force constants, the lowest optical mode at Γ is 175 cm⁻¹, moving the atoms mostly along a, with 69% of its kinetic energy on P (43% on P2 and 26% on P1) and 31% on Fe; and the lowest mode of the waves that double the cell, at q = (0, 0, 1/2), is 122 cm⁻¹, moving the atoms mostly along b, with 68% of its kinetic energy on P (35% on P2 and 33% on P1) and 32% on Fe.", "A separate calculation of its harmonic spectrum, by frozen waves, found no imaginary mode at its own wavevectors.", "The remaining notes are on the crystal's structure and ground state.", "The crystal lies 27 meV per atom above another structure of this formula, a measured one (COD 1539808) in space group C2/c."]}, "run_times": {"this_property": ["Drawing of randomly displaced supercells: 2 s on 4 vCPUs (Intel Xeon).", "r²SCAN single point, 78 runs: from 6 s (50 atoms, 2×2×2 k-mesh) to 20 s (50 atoms, 8 k-points) on 16 vCPUs, summing to 14 min.", "r²SCAN single point, 68 runs: from 15 s (30 atoms, 12 k-points) to 42 s (40 atoms, 12 k-points) on 4 vCPUs, summing to 28 min.", "r²SCAN DFPT permittivity and Born charges with their ground state (10 atoms, 160 k-points, further k-points of its own for the field's response): 15 s on 16 vCPUs (AMD EPYC).", "phono3py and FourPhonon, phonon Boltzmann transport with three-phonon scattering and randomly sampled four-phonon processes, after a fit of force constants to given forces (10 atoms, 990 three-phonon q-points): 3.5 min on 16 vCPUs (Intel Xeon).", "Together these used 6.6 vCPU-hours."]}}